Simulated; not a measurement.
{"formula": "ScBi", "space_group": "Fm-3m", "property": "Seebeck coefficient against doping and temperature", "of": {"carriers": "holes"}, "method": {"name": "Boltzmann equation at a constant relaxation time, on HSE06's bands with spin–orbit coupling, as our own script fitted them to its levels and r²SCAN's", "program": "The DFT code and BoltzTraP2 26.3.1", "known_error": "In our tests on five undoped semimetals at 300 K, it had the wrong sign in two, and missed the measured coefficients by 8 to 79 μV/K, while it gave another, Fe₂VAl, a false gap of about 1 eV. In later tests with the DFT code on ScAs and WSi₂, whose bands overlap by over 1 eV, it had the right signs, and missed their small coefficients by up to 7 μV/K. Our only test on a doped crystal whose bands overlap by over 0.1 eV in r²SCAN was Cu₃SbSe₄, which is really a semiconductor, and there it missed measured coefficients by up to 370 μV/K."}, "notes": ["Each mass is that of one parabolic band with as many holes and the same conductivity or Seebeck coefficient. Those are of the holes alone, and count the undoped crystal's own among them.", "While one sign of carrier conducts, the coefficient depends on how the relaxation time changes with energy, and not on its length. The second set of values has scattering in proportion to the density of states, which in doped crystals missed measurements by more, nearly always falling short, and sometimes had the wrong sign. Among undoped semimetals it had the measured sign in CoSi, NbP, NbAs, TaAs and ScAs, but on r²SCAN's bands not in Fe₂VAl.", "Doping only moves the Fermi level in the static crystal's bands, which is crude at 10²¹ per cm³. Phonon drag and polarons are left out, and whether the crystal can be so doped or so heated isn't calculated.", "The remaining notes are on the crystal's structure and ground state.", "A real form can lie above another if it is made at high pressure or temperature. DFT can also misrank two forms, as r²SCAN puts rutile above anatase, and hcp Co above bcc."], "caution": "Some of these results are doubtful; see the notes after them.", "structure": {"cell": {"a": 5.983}, "sites": [["Sc", "4a", 0, 0, 0], ["Bi", "4b", 0.5, 0.5, 0.5]], "relaxed_in": "r²SCAN+rVV10", "starting_structure": "a calculated one from the Materials Project"}, "values": {"net_doping_per_cm3": [1e+18, 1e+19, 1e+20, 1e+21], "seebeck_coefficient_microvolt_per_K": {"300 K": [-6, -6, -6, -2], "600 K": [-10, -10, -10, -4], "900 K": [-14, -14, -14, -6]}, "seebeck_coefficient_with_scattering_by_density_of_states_microvolt_per_K": {"300 K": [0, 0, 0, 3], "600 K": [3, 3, 3, 4], "900 K": [7, 7, 6, 5]}, "conductivity_over_relaxation_time_1e18_per_ohm_m_s": {"300 K": [150, 150, 150, 140], "600 K": [150, 150, 150, 140], "900 K": [160, 160, 150, 140]}, "undoped_seebeck_coefficient_microvolt_per_K": {"300 K": -6, "600 K": -10, "900 K": -14}, "undoped_seebeck_coefficient_with_scattering_by_density_of_states_microvolt_per_K": {"300 K": 0, "600 K": 3, "900 K": 7}, "undoped_conductivity_over_relaxation_time_1e18_per_ohm_m_s": {"300 K": 150, "600 K": 150, "900 K": 160}, "undoped_carriers_of_each_sign_per_cm3": {"300 K": 8e+20, "600 K": 8.2e+20, "900 K": 8.5e+20}, "fermi_level_below_the_valence_band_top_eV": {"300 K": [0.9, 0.9, 0.91, 1.1], "600 K": [0.9, 0.9, 0.92, 1.1], "900 K": [0.9, 0.91, 0.92, 1.1]}, "conductivity_mass_in_electron_masses": {"300 K": [0.31, 0.31, 0.31, 0.35], "600 K": [0.31, 0.31, 0.31, 0.36], "900 K": [0.32, 0.32, 0.32, 0.36]}, "seebeck_mass_in_electron_masses": {"300 K": [0.35, 0.35, 0.36, 0.41], "600 K": [0.36, 0.36, 0.36, 0.4], "900 K": [0.36, 0.36, 0.36, 0.39]}, "overlap_of_these_bands_eV": 1.36}, "ground_state": {"method": "r²SCAN+rVV10", "program": "dft", "energy_above_hull_meV_per_atom": 6, "magnetic_order": "none"}, "notes_on_the_results": {"notes": ["The bands are r²SCAN's, corrected by a fit to HSE06's own levels at 78 k-points. Near the edges the fit misses a point that is left out of it by about 20 meV, on average.", "The bands have an overlap of 1.36 eV, against an overlap of 1.10 eV in r²SCAN with spin–orbit coupling. A narrow gap or an overlap can change much with the method, and these results with it.", "Within 0.3 eV of their top, the valence bands have maxima at Γ (one valley, shared by 2 bands). Near the valence band's top the fit misses one of HSE06's own levels by 50 meV, so a valley there may be only the fit's, and the holes' masses and coefficients may be well off.", "BoltzTraP2 interpolated the bands from 616 k-points that symmetry leaves distinct, and misses further points in and around the overlap by about 1 meV.", "If the real crystal has a gap, even HSE06 may leave it too narrow or closed, since the structure was relaxed without one, which can move the bonds that set it.", "The undoped crystal's own electrons and holes change the coefficient by 10 μV/K or more up to 10²¹ per cm³ at 300 K, up to 10²¹ at 600 K and up to 10²¹ at 900 K, and the second set's often at heavier doping and lower temperature too. Those values, of which some even have their sign reversed, hang on the overlap, and on giving electrons and holes the same relaxation time.", "The undoped values hang on the overlap, and the coefficient above all on the assumption that electrons and holes have the same relaxation time. At 600 and 900 K the two sets disagree even in its sign, so the bands alone don't settle it.", "No doping that was calculated gives the coefficient the carriers' own sign, so they have no power factor.", "The remaining notes are on the crystal's structure and ground state.", "The crystal lies 6 meV per atom above another structure of this formula, one from our own calculations in space group P6_3/mmc.", "Spin–orbit coupling takes the ground state's density of states at the Fermi level from 0.16 to 0.19 per eV per atom."]}, "run_times": {"this_property": ["r²SCAN single point, 2 runs (2 atoms): 4 s (6×6×6 k-mesh) and 6 s (16×16×16 k-mesh) on 4 vCPUs (AMD EPYC).", "r²SCAN single point with band energies (2 atoms, 9×9×9 k-mesh, bands at 145 k-points): 5 s on 4 vCPUs (AMD EPYC).", "r²SCAN+SOC single point with band energies, 7 runs (2 atoms, 1,024 k-points): from 6 s (bands at 10 k-points) to 26 s (bands at 241 k-points) on 4 vCPUs (AMD EPYC), summing to 92 s.", "Gaussian-process model of a hybrid's correction to the bands, 4 runs: 2 to 3 s each on 4 vCPUs (AMD EPYC), summing to 9 s.", "HSE06+SOC single point with band energies, 3 runs (2 atoms, 5×5×5 k-mesh, light settings): from 2.1 min (bands at 20 k-points) to 3.2 min (bands at 28 k-points) on 16 vCPUs (AMD EPYC), summing to 7.7 min.", "BoltzTraP2, band interpolation and Boltzmann transport (2 atoms, 8 bands, 616 irreducible k-points): 47 s on 4 vCPUs (AMD EPYC).", "BoltzTraP2, band interpolation and search for valleys (2 atoms, 8 bands, 616 irreducible k-points): 43 s on 4 vCPUs (AMD EPYC).", "Together these used 2.3 vCPU-hours."]}}